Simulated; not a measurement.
{"formula": "FePS", "space_group": "P2_1/c", "property": "self-trapping of a carrier as a small polaron", "of": {"carrier": "electron"}, "method": {"name": "r²SCAN supercell at one k-point, searched from several distortions in PBEsol, with the carrier's self-interaction avoided by taking its energy from an orbital of the distorted, neutral cell and its forces from a run with a twentieth of it, and corrected for the cell's size", "program": "VASP 6.6.1, with our DFT code for the permittivities, and pydefect 0.10.1 for the correction", "known_error": "In 34 cases in oxides and halides, of which only three were free holes, it agreed with measurement on whether a carrier traps itself."}, "caution": "Some of these results are doubtful; see the notes after them.", "values": {"trapping_energy_eV": null}, "structure": {"cell": {"a": 5.5, "b": 5.489, "c": 5.544, "beta": 111.11}, "sites": [["Fe", "4e", 0.2235, 0.0008, 0.2075], ["P", "4e", 0.3524, 0.6264, 0.1266], ["S", "4e", 0.1596, 0.1255, 0.8162]], "relaxed_in": "r²SCAN", "starting_structure": "a calculated one from the Materials Project"}, "ground_state": {"method": "r²SCAN", "program": "our DFT code", "energy_above_hull_meV_per_atom": 37, "magnetic_order": "none"}, "notes_on_the_results": {"notes": ["The supercell has 72 atoms, and its images lie 10.5 Å apart. In that cell, at one mean-value k-point, away from Γ, VASP relaxed two starting distortions with PBEsol. In r²SCAN, at that k-point, the undistorted cell's lowest empty orbital is 88% on Fe and 10% on S, counting only what lies within spheres about the atoms, which would miss much of it if it is s-like. The electron's level is the energy of the lowest empty orbital of the distorted, neutral cell.", "Self-trapping energy: not settled, since from one starting structure its level reached the other band edge, which a semilocal gap puts too near, and the method can't follow it there.", "No starting structure that finished left the electron localised.", "The remaining notes are on the crystal's structure and ground state.", "The crystal lies 37 meV per atom above another structure of this formula, one from our own calculations in space group P2_1/c too but with its atoms arranged differently.", "At its size, the gap in r²SCAN is typically 20 to 40% too narrow, by our tests, and can be under half the real one."]}, "run_times": {"this_property": ["Our DFT code, r²SCAN single point (12 atoms, 72 k-points): 7 s on 4 vCPUs (AMD EPYC).", "Our DFT code, r²SCAN DFPT Γ-point phonons, permittivity and Born charges with their ground state (12 atoms, 150 k-points, further k-points of its own for the field's response): 37 s on 16 vCPUs (AMD EPYC)."]}}